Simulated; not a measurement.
{"formula": "PdRhVS4", "space_group": "Imma", "property": "band gap", "method": {"name": "HSE06, without phonons or spin–orbit coupling", "program": "dft", "known_error": "In our tests HSE06 left no gap in two magnets that are measured to have one of about 1 eV or more."}, "notes": ["The calculation keeps the crystal's symmetry, so it could miss a gap that needs orbitals or charges to order, or atoms to pair.", "Spin–orbit coupling, which is left out, can open a gap in a partly filled 4d or 5d shell.", "The remaining notes are on the crystal's structure and ground state.", "Without a U, r²SCAN can turn an insulating sulfide or selenide with moments into a metal, as r²SCAN did GaV₄S₈ in our tests, though most such metals had no gap in HSE06 either.", "r²SCAN can give a metal moments that are too large, or that the real one lacks, and can choose the wrong order."], "values": {"band_gap_eV": 0.0}, "structure": {"cell": {"a": 6.814, "b": 7.241, "c": 9.935}, "sites": [["Pd", "4e", 0, 0.25, 0.6303], ["Rh", "4a", 0, 0, 0], ["V", "4c", 0.25, 0.25, 0.25], ["S", "8h", 0, 0.0198, 0.24], ["S", "8i", 0.2272, 0.25, 0.0083]], "relaxed_in": "r²SCAN", "starting_structure": "a calculated one from the Alexandria database"}, "ground_state": {"method": "r²SCAN", "program": "dft", "energy_above_hull_meV_per_atom": 87, "band_gap_eV": 0.0, "magnetic_order": "ferromagnetic"}, "notes_on_the_results": {"notes": ["Neither spin has a gap at the Fermi level in HSE06."]}, "run_times": {"this_property": ["HSE06 single point with band energies, 2 runs (14 atoms, 4×4×4 k-mesh, bands at 11 k-points, spin-polarised): 1.8 to 2.2 min each on 16 vCPUs.", "PBEsol+U single point, 6 runs (14 atoms, 16 k-points, spin-polarised): 13 to 18 s each on 4 vCPUs (Intel Xeon), summing to 97 s.", "PBEsol+U search for the lowest filling of the orbitals (14 atoms, 16 k-points, spin-polarised, light settings): 5.4 min on 4 vCPUs (Intel Xeon).", "Together these used 92 vCPU-minutes."]}}